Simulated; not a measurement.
{"formula": "YbAmO4", "space_group": "R-3m", "property": "magnetic ordering temperature, exchange couplings and magnons", "method": {"name": "r²SCAN linear response, with a classical Monte Carlo", "program": "The DFT code and UppASD 6.0.2", "known_error": "Our tests had too few crystals with such spins to give its error, but a weak ferromagnet's temperature can be over ten times too high."}, "notes": ["These values belong to the calculated collinear order, which may well not be the real one, and another order would have others.", "Because of the f moments of Am and Yb, none of the figures below is given as a value.", "The spins are turned slightly, with all the electrons free to relax, and the energy is mapped on E = −Σ J e·e over pairs of unit vectors, so a positive J favours parallel spins.", "The response is on a k-mesh of 1,323 points, with 72 empty bands and a smearing of 0.1 eV.", "The Curie–Weiss temperature is much rougher than an ordering temperature, and can have the wrong sign where couplings compete.", "An element's sites are numbered as they come in the structure.", "The remaining notes are on the crystal's structure and ground state.", "Nearly all the compounds of Am from which the hull is built are copies of like elements' compounds, so a missing competing phase is likelier than usual.", "r²SCAN binds trivalent Yb too weakly, by about 0.6 eV for each Yb atom beyond its usual error, and divalent YbCl₂ by 0.4, in our tests against measurement. It also puts Yb's filled 4f levels too high, which narrows the gap of a compound of divalent Yb or closes it.", "A partly filled 5f shell has several states in r²SCAN, and a calculation can end in one that is up to 0.1 eV per atom above the lowest, with another gap and another ranking of the magnetic orders. In our tests against measurement, r²SCAN bound trivalent americium too weakly, by about 0.8 eV for each Am atom, and tetravalent by 0.4. So it can make americium divalent where it really isn't.", "The ground state's moments on americium are the spins alone, without the orbital moments that spin–orbit coupling brings. In trivalent americium, the usual kind, the orbital moment cancels the spin, so americium may really have no moment.", "r²SCAN can give a metal moments that are too large, or that the real one lacks, and can choose the wrong order."], "caution": "Some of these results are doubtful; see the notes after them.", "structure": {"cell": {"a": 3.789, "c": 17.837}, "sites": [["Yb", "3a", 0, 0, 0], ["Am", "3b", 0, 0, 0.5], ["O", "6c", 0, 0, 0.1299], ["O", "6c", 0, 0, 0.3793]], "relaxed_in": "r²SCAN", "starting_structure": "a guess, made by putting other elements into another crystal's structure, with its cell estimated from like compounds, by learned potentials and a fit to DFT's volumes"}, "values": {"curie_temperature_K": null}, "ground_state": {"method": "r²SCAN", "program": "dft", "energy_above_hull_meV_per_atom": 0, "magnetic_order": "ferrimagnetic"}, "notes_on_the_results": {"notes": ["An oxide or a halide without a gap is often a false metal, whose couplings can be far from the real crystal's.", "In this calculation it is a metal. Its spins are Yb 1.04 and Am 4.04 μB, with what they induce around them. The moments on O1 (0.22 μB) and O2 (0.19 μB) count as induced, and not as spins. Spin–orbit coupling is left out, and the functional describes the f moments of Am and Yb badly, so what follows may be far from the truth.", "The chief couplings in meV, each with the first atom's number of such neighbours and how their spins lie: Yb–Am −3.1 (6 at 3.69 Å, opposed), −0.31 (6 at 5.29 Å, opposed); Yb–Yb −0.36 (6 at 3.79 Å, parallel); Am–Am +23.6 (6 at 3.79 Å, parallel), +1.5 (6 at 6.34 Å, parallel), +0.8 (6 at 6.56 Å, parallel).", "All of one atom's couplings add up to: Yb +19.7, Am +183 meV. In such a sum each counts as positive where it favours this order. The model fades them out between 7 and 14 Å, and each sum is of the faded ones, though the chief couplings are given whole. In the model, parallel spins lie 22 meV per spin above this order, with the structure held.", "In the model this order is stable against every small turn, so no spiral, canting or other order lies lower.", "In a classical Monte Carlo (UppASD) it orders at 449 K, against 635 K in mean field. The Curie–Weiss temperature is +543 K. In a ferrimagnet the Curie–Weiss temperature describes only the susceptibility far above the transition, and says little about the transition itself.", "Magnons, by UppASD's linear spin-wave theory without anisotropy: their band is 124 meV wide, and the stiffness D of ħω = Dq² is 384 meV Å², the geometric mean of three principal values that run from 250 to 480. That is an exchange stiffness A of 6.2 pJ/m. The higher magnons would be broadened by the electrons' spin flips.", "The remaining notes are on the crystal's structure and ground state.", "Three compounds that might be among its lowest competing phases, Yb₅Am₅O₁₉ (structure by analogy, space group P1, with 29 atoms in its primitive cell), Yb₅Am₅O₁₉ (structure by analogy, space group Cm, with 29 atoms in its primitive cell) and Yb₆Am₃O₁₇ (structure by analogy, space group C2, with 26 atoms in its primitive cell), went uncalculated, so the energy above the hull may be too low.", "r²SCAN puts the filled 5f levels of americium too high and the empty ones too low, which can close a gap, and then makes its magnetic order unreliable. Such salts are usually insulators, so the real crystal may well have a gap."]}, "run_times": {"this_property": ["r²SCAN single point (6 atoms, 196 k-points, spin-polarised, light settings): 18 s on 4 vCPUs (Intel Xeon).", "r²SCAN single point with exchange couplings (6 atoms, 1,323 k-points, spin-polarised): 19 min on 16 vCPUs (Intel Xeon).", "UppASD, classical Heisenberg Monte Carlo temperature scan with the model's ground state and spin waves (2 spins and 320 couplings per cell, supercells of some thousands of spins): 17 s on 16 vCPUs (AMD EPYC).", "Together these used 5.1 vCPU-hours."]}}